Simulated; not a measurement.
{"formula": "KLaCdCl6", "space_group": "P-31c", "property": "spin–orbit splittings at the band edges", "method": {"name": "r²SCAN with spin–orbit coupling", "program": "dft", "known_error": "In our tests on 11 semiconductors with no atom heavier than tellurium, r²SCAN's split-off energies were typically 5% under the measured ones (in Carrier and Wei, arXiv:cond-mat/0403409), while its gaps are usually too narrow, and its spin splittings have had only one test against measurement (Sakano et al., arXiv:1205.3005)."}, "notes": ["The bands, and so the gap, were made self-consistent with spin–orbit coupling, with no atom moved.", "The crystal has an inversion, which with time reversal keeps every level twofold, so no band's spins are split.", "The remaining notes are on the crystal's structure and ground state.", "The gap of a halide in r²SCAN+rVV10 is typically 25 to 35% too narrow, by our tests."], "structure": {"cell": {"a": 7.051, "c": 12.947}, "sites": [["K", "2b", 0, 0, 0], ["La", "2c", "1/3", "2/3", 0.25], ["Cd", "2d", "2/3", "1/3", 0.25], ["Cl", "12i", 0.0175, 0.3738, 0.6321]], "relaxed_in": "r²SCAN+rVV10", "starting_structure": "a calculated one from the Alexandria database"}, "values": {"r²SCAN_gap_without_the_coupling_eV": 4.95, "r²SCAN_gap_with_the_coupling_eV": 4.94, "valence_top_at": "H", "conduction_bottom_at": "Γ", "valence_spin_splitting_meV": 0, "valence_spin_splitting_coefficient_α_eV_Å": 0, "conduction_spin_splitting_meV": 0, "conduction_spin_splitting_coefficient_α_eV_Å": 0}, "ground_state": {"method": "r²SCAN+rVV10", "program": "dft", "energy_above_hull_meV_per_atom": 82, "magnetic_order": "none"}, "notes_on_the_results": {"notes": ["Without the coupling, neither edge is a threefold level that lies clear of the other bands, so no split-off energy is given."]}, "run_times": {"this_property": ["r²SCAN single point, 2 runs (18 atoms): 12 s (75 k-points) and 20 s (32 k-points) on 4 vCPUs (Intel Xeon).", "r²SCAN single point with band energies, 2 runs (18 atoms, 32 k-points): 9 s (bands at 25 k-points) and 14 s (bands at 22 k-points) on 16 vCPUs (Intel Xeon).", "r²SCAN+SOC single point with band energies (18 atoms, 32 k-points, with a search for the band edges over many further k-points): 33 s on 16 vCPUs (Intel Xeon).", "Together these used 17 vCPU-minutes."]}}